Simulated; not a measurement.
{"pair": "Al–Se", "atomic_numbers": [13, 34], "series": ["Short-range repulsion between Al and another atom", "Short-range repulsion between Se and another atom"], "about": "The energy of two neutral atoms as they're pushed together, over that of the separate atoms in the same method. It sets how an ion scatters and slows in plasma etching, sputtering and implantation. Each value is that of the lowest electronic state found with the nuclei at rest. A real collision can be too fast to stay in that state, and can eject electrons, and in a solid the neighbours change the last few eV.", "method": "All-electron calculations in PySCF, spin-unrestricted, with scalar relativity (spin-free X2C), Gaussian nuclei, density fitting and no spin–orbit coupling. The basis is Dyall's uncontracted all-electron triple-zeta one, to which we added even-tempered diffuse functions, and d and f functions in its gaps. It has no counterpoise correction. Of the functionals, r²SCAN is the main one, and only ωB97M-V has a term for dispersion.", "search": "At each distance r²SCAN searched the spins and the numbers of filled σ, π, δ and φ orbitals, in the like double-zeta basis, with real orbitals and the symmetry C2v. It moved one electron at a time, tried the neighbouring distances' configurations and orbitals, and tried opposite spins on the two atoms. The other methods ranked up to twelve of its configurations within 2 eV of its lowest, in that basis. Its own lowest few and each of theirs were then run in the triple-zeta basis, where each method gives its lowest. They all start from r²SCAN's orbitals, so they can miss a state that it puts higher or lacks, as where Hartree–Fock would part the two spins further, or slide into another of the same symmetry. No solution's stability was tested, so one may be a saddle point, and too high. For each free atom, up to eight within 2 eV were run in every method. A d-block atom was also run from every high-spin filling of its s and d orbitals, and of their hybrids. Under about 100 eV, Hartree–Fock then made a like search of its own for the pair, and gives the lower of its two results. MP2 and CCSD(T) weren't run on that search's states.", "correlated_methods": "CCSD(T) is unrestricted MP2 in the triple-zeta basis, plus the difference between CCSD(T) and MP2 in the double-zeta one, without its highest empty orbitals. For the pair it's the lowest over the configurations that are lowest in r²SCAN, ωB97M-V or MP2. A run with an amplitude over 0.6 has broken down, and isn't counted, for the pair or for an atom. CCSD(T) also needs the same Hartree–Fock determinant in both bases. So under 100 eV it isn't given where a jump in the difference between their MP2 correlation energies suggests otherwise, as at about 0.2% of points. MP2 and CCSD(T) correlate the outer 35 of the 47 electrons, and are given only at distances where a gap still lies between those and the rest. In MP2 tests of four heavy pairs that freeze shallow shells, that raised the repulsion by up to 4% at 20 to 110 eV, and by up to 16% at a few eV.", "formulas": "ZBL, Kr–C and Molière aren't calculations of this pair. They're the general screened Coulomb formulas that simulators of sputtering and implantation use, with the last two on Firsov's screening length, as in SDTrimSP's manual (Mutzke et al., report IPP 2019-02).", "numerical_checks": "A sample of 89 pairs was searched again, about twice as widely. Atoms with open d shells are the hardest to search, and there is one such atom in 39 of those pairs, and two in 14. Of the sample's 1845 distances, the second search was over 0.05 eV lower at 5 (at worst by 0.08 eV, for Mg–La at 2.2 Å, or 4% of its energy of 2.11 eV), and the first at 4 (at worst by 0.12 eV, for Br–Zr at 2 Å, or 7.1% of its energy of -1.67 eV). At 24 test geometries of 12 pairs, a much finer grid, exact integrals on the same density, and dropping fewer nearly dependent functions each moved r²SCAN's repulsion by at most 0.004 eV, and at most 0.7%.", "lab_check": "This sort of pair hasn't been checked against measurements, which we have only for pairs of noble gases. Pairs of noble gases missed our check against 26 curves of 14 pairs, which were fitted to the scattering of fast beams between 1954 and 1974, and mostly come from one review (Leonas, Sov. Phys. Usp. 15, 266 (1973)). At the middles of those curves, from 0.4 to 78 eV, r²SCAN's closest approach is off by a mean 5.4% (the mark was 5%, the signed mean is +3.7% and the worst 13%), CCSD(T)'s by 5.4% and the ZBL formula's by 9.7%. In its changes between pairs, of a mean 0.61 Å, r²SCAN is off by 21% (the mark was a third), with the right sign in 219 of the 222 over 0.1 Å.", "doubts": ["Some of these results are doubtful; see the notes after them."], "free_atoms_in_r²SCAN": {"Al": {"spin": 1, "highest_filled_level_eV": -3.33}, "Se": {"spin": 2, "highest_filled_level_eV": -5.98}}, "energies_eV": [{"distance_Å": 0.2, "r²SCAN": 8426.8, "LDA": 8410.3, "PBE0": 8423.9, "ωB97M-V": 8427.9, "Hartree–Fock": 8436.2, "MP2": 8429.5, "CCSD(T)": 8430.2, "ZBL": 8271.9, "Kr–C": 8331.4, "Molière": 8063.8}, {"distance_Å": 0.25, "r²SCAN": 5278.5, "LDA": 5265.5, "PBE0": 5276.7, "ωB97M-V": 5280.2, "Hartree–Fock": 5287.8, "MP2": 5281.0, "CCSD(T)": 5281.8, "ZBL": 5142.5, "Kr–C": 5240.0, "Molière": 5161.9}, {"distance_Å": 0.3, "r²SCAN": 3446.3, "LDA": 3435.2, "PBE0": 3445.0, "ωB97M-V": 3447.8, "Hartree–Fock": 3455.4, "MP2": 3448.3, "CCSD(T)": 3448.9, "ZBL": 3380.8, "Kr–C": 3486.4, "Molière": 3526.4}, {"distance_Å": 0.35, "r²SCAN": 2333.0, "LDA": 2323.4, "PBE0": 2331.6, "ωB97M-V": 2333.9, "Hartree–Fock": 2339.3, "MP2": 2333.9, "CCSD(T)": 2334.2, "ZBL": 2316.6, "Kr–C": 2413.4, "Molière": 2522.1}, {"distance_Å": 0.4, "r²SCAN": 1641.7, "LDA": 1633.3, "PBE0": 1640.4, "ωB97M-V": 1642.4, "Hartree–Fock": 1646.8, "MP2": 1642.1, "CCSD(T)": 1642.4, "ZBL": 1639.5, "Kr–C": 1721.5, "Molière": 1864.6}, {"distance_Å": 0.45, "r²SCAN": 1198.2, "LDA": 1190.6, "PBE0": 1197.1, "ωB97M-V": 1198.8, "Hartree–Fock": 1203.1, "MP2": 1198.5, "CCSD(T)": 1198.9, "ZBL": 1191.0, "Kr–C": 1257.4, "Molière": 1412.3}, {"distance_Å": 0.5, "r²SCAN": 900.2, "LDA": 893.4, "PBE0": 899.4, "ωB97M-V": 900.9, "Hartree–Fock": 905.8, "MP2": 900.7, "CCSD(T)": 901.3, "ZBL": 884.0, "Kr–C": 936.6, "Molière": 1089.5}, {"distance_Å": 0.6, "r²SCAN": 520.3, "LDA": 515.1, "PBE0": 520.0, "ωB97M-V": 521.0, "Hartree–Fock": 525.2, "MP2": 520.2, "CCSD(T)": 521.1, "ZBL": 512.4, "Kr–C": 544.9, "Molière": 673.8}, {"distance_Å": 0.7, "r²SCAN": 300.0, "LDA": 296.5, "PBE0": 300.0, "ωB97M-V": 300.7, "Hartree–Fock": 303.2, "MP2": 299.7, "CCSD(T)": 300.2, "ZBL": 312.9, "Kr–C": 333.2, "Molière": 431.7}, {"distance_Å": 0.8, "r²SCAN": 180.2, "LDA": 177.6, "PBE0": 180.4, "ωB97M-V": 180.9, "Hartree–Fock": 182.9, "MP2": 180.0, "CCSD(T)": 180.4, "ZBL": 198.5, "Kr–C": 211.7, "Molière": 283.1}, {"distance_Å": 0.9, "r²SCAN": 113.8, "LDA": 111.6, "PBE0": 114.0, "ωB97M-V": 114.4, "Hartree–Fock": 116.3, "MP2": 113.6, "CCSD(T)": 114.1, "ZBL": 129.7, "Kr–C": 138.6, "Molière": 188.9}, {"distance_Å": 1.0, "r²SCAN": 74.65, "LDA": 72.82, "PBE0": 74.93, "ωB97M-V": 75.21, "Hartree–Fock": 77.16, "MP2": 74.58, "CCSD(T)": 75.03, "ZBL": 86.84, "Kr–C": 92.87, "Molière": 127.7}, {"distance_Å": 1.1, "r²SCAN": 49.88, "LDA": 48.26, "PBE0": 50.14, "ωB97M-V": 50.35, "Hartree–Fock": 52.35, "MP2": 49.87, "CCSD(T)": 50.32, "ZBL": 59.31, "Kr–C": 63.37, "Molière": 87.19}, {"distance_Å": 1.2, "r²SCAN": 33.09, "LDA": 31.61, "PBE0": 33.31, "ωB97M-V": 33.49, "Hartree–Fock": 35.49, "MP2": 33.09, "CCSD(T)": 33.55, "ZBL": 41.22, "Kr–C": 43.86, "Molière": 60.04}, {"distance_Å": 1.3, "r²SCAN": 21.19, "LDA": 19.84, "PBE0": 21.39, "ωB97M-V": 21.54, "Hartree–Fock": 23.49, "MP2": 21.19, "CCSD(T)": 21.65, "ZBL": 29.09, "Kr–C": 30.71, "Molière": 41.64}, {"distance_Å": 1.4, "r²SCAN": 12.66, "LDA": 11.46, "PBE0": 12.85, "ωB97M-V": 13.0, "Hartree–Fock": 14.83, "MP2": 12.67, "CCSD(T)": 13.12, "ZBL": 20.83, "Kr–C": 21.7, "Molière": 29.05}, {"distance_Å": 1.5, "r²SCAN": 6.631, "LDA": 5.57, "PBE0": 6.827, "ωB97M-V": 6.966, "Hartree–Fock": 8.67, "MP2": 6.651, "CCSD(T)": 7.086, "ZBL": 15.11, "Kr–C": 15.45, "Molière": 20.37}, {"distance_Å": 1.6, "r²SCAN": 2.467, "LDA": 1.533, "PBE0": 2.676, "ωB97M-V": 2.815, "Hartree–Fock": 4.407, "MP2": 2.513, "CCSD(T)": 2.926, "ZBL": 11.09, "Kr–C": 11.06, "Molière": 14.35}, {"distance_Å": 1.8, "r²SCAN": -2.093, "LDA": -2.851, "PBE0": -1.864, "ωB97M-V": -1.715, "Hartree–Fock": -0.258, "MP2": -1.993, "CCSD(T)": -1.628, "ZBL": 6.174, "Kr–C": 5.76, "Molière": 7.199}, {"distance_Å": 2.0, "r²SCAN": -3.729, "LDA": -4.406, "PBE0": -3.495, "ωB97M-V": -3.339, "Hartree–Fock": -1.908, "MP2": -3.587, "CCSD(T)": -3.271, "ZBL": 3.571, "Kr–C": 3.043, "Molière": 3.657}], "closest_approach": {"about": "The turning point of a head-on collision with that energy in the centre-of-mass frame, by interpolating each method's energies.", "values": [{"energy_eV": 1, "distance_Å": {"r²SCAN": 1.647, "LDA": 1.617, "PBE0": 1.655, "ωB97M-V": 1.66, "Hartree–Fock": 1.723, "MP2": 1.649, "CCSD(T)": 1.664, "ZBL": 2.513, "Kr–C": 2.357, "Molière": 2.391}, "formulas'_errors_in_%_of_r²SCAN's_distance": {"ZBL": 52.6, "Kr–C": 43.1, "Molière": 45.1}, "of_the_methods_but_Hartree–Fock": {"spread_in_%_of_r²SCAN's_distance": 2.8, "against_ZBL": "all stop the atoms closer together"}}, {"energy_eV": 3, "distance_Å": {"r²SCAN": 1.585, "LDA": 1.559, "PBE0": 1.59, "ωB97M-V": 1.594, "Hartree–Fock": 1.643, "MP2": 1.586, "CCSD(T)": 1.598, "ZBL": 2.066, "Kr–C": 2.005, "Molière": 2.059}, "formulas'_errors_in_%_of_r²SCAN's_distance": {"ZBL": 30.4, "Kr–C": 26.5, "Molière": 30.0}, "of_the_methods_but_Hartree–Fock": {"spread_in_%_of_r²SCAN's_distance": 2.5, "against_ZBL": "all stop the atoms closer together"}}, {"energy_eV": 10, "distance_Å": {"r²SCAN": 1.44, "LDA": 1.422, "PBE0": 1.443, "ωB97M-V": 1.445, "Hartree–Fock": 1.475, "MP2": 1.44, "CCSD(T)": 1.447, "ZBL": 1.634, "Kr–C": 1.631, "Molière": 1.704}, "formulas'_errors_in_%_of_r²SCAN's_distance": {"ZBL": 13.5, "Kr–C": 13.3, "Molière": 18.4}, "of_the_methods_but_Hartree–Fock": {"spread_in_%_of_r²SCAN's_distance": 1.8, "against_ZBL": "all stop the atoms closer together"}}, {"energy_eV": 30, "distance_Å": {"r²SCAN": 1.223, "LDA": 1.212, "PBE0": 1.225, "ωB97M-V": 1.226, "Hartree–Fock": 1.242, "MP2": 1.223, "CCSD(T)": 1.226, "ZBL": 1.291, "Kr–C": 1.307, "Molière": 1.391}, "formulas'_errors_in_%_of_r²SCAN's_distance": {"ZBL": 5.6, "Kr–C": 6.9, "Molière": 13.7}, "of_the_methods_but_Hartree–Fock": {"spread_in_%_of_r²SCAN's_distance": 1.2, "against_ZBL": "all stop the atoms closer together"}}, {"energy_eV": 100, "distance_Å": {"r²SCAN": 0.93, "LDA": 0.925, "PBE0": 0.931, "ωB97M-V": 0.931, "Hartree–Fock": 0.936, "MP2": 0.93, "CCSD(T)": 0.931, "ZBL": 0.964, "Kr–C": 0.981, "Molière": 1.064}, "formulas'_errors_in_%_of_r²SCAN's_distance": {"ZBL": 3.7, "Kr–C": 5.5, "Molière": 14.4}, "of_the_methods_but_Hartree–Fock": {"spread_in_%_of_r²SCAN's_distance": 0.7, "against_ZBL": "all stop the atoms closer together"}}, {"energy_eV": 300, "distance_Å": {"r²SCAN": 0.7, "LDA": 0.698, "PBE0": 0.7, "ωB97M-V": 0.7, "Hartree–Fock": 0.702, "MP2": 0.7, "CCSD(T)": 0.7, "ZBL": 0.709, "Kr–C": 0.723, "Molière": 0.786}, "formulas'_errors_in_%_of_r²SCAN's_distance": {"ZBL": 1.3, "Kr–C": 3.2, "Molière": 12.3}, "of_the_methods_but_Hartree–Fock": {"spread_in_%_of_r²SCAN's_distance": 0.4, "against_ZBL": "all stop the atoms closer together"}}, {"energy_eV": 1000, "distance_Å": {"r²SCAN": 0.4814, "LDA": 0.4801, "PBE0": 0.4812, "ωB97M-V": 0.4815, "Hartree–Fock": 0.4823, "MP2": 0.4815, "CCSD(T)": 0.4816, "ZBL": 0.4789, "Kr–C": 0.4886, "Molière": 0.517}, "formulas'_errors_in_%_of_r²SCAN's_distance": {"ZBL": -0.5, "Kr–C": 1.5, "Molière": 7.4}, "of_the_methods_but_Hartree–Fock": {"spread_in_%_of_r²SCAN's_distance": 0.3, "against_ZBL": "all stop the atoms farther apart"}}, {"energy_eV": 3000, "distance_Å": {"r²SCAN": 0.3173, "LDA": 0.3168, "PBE0": 0.3172, "ωB97M-V": 0.3173, "Hartree–Fock": 0.3176, "MP2": 0.3173, "CCSD(T)": 0.3173, "ZBL": 0.3153, "Kr–C": 0.3199, "Molière": 0.3234}, "formulas'_errors_in_%_of_r²SCAN's_distance": {"ZBL": -0.6, "Kr–C": 0.8, "Molière": 1.9}, "of_the_methods_but_Hartree–Fock": {"spread_in_%_of_r²SCAN's_distance": 0.2, "against_ZBL": "all stop the atoms farther apart"}}]}, "momentum_transfer_cross_section": {"about": "The classical scattering integral of 1 − cos θ over the impact area, at that energy in the centre-of-mass frame, by our own quadrature. A calculated curve counts only where it's positive, so the pair's attraction is left out. The nuclear stopping is the energy that the moving atom loses to one at rest, integrated over the impact area, and so is that area times half its loss in a head-on collision. It's for the elements' mean masses, and leaves out electronic stopping.", "values": [{"energy_eV": 100, "area_Å²": {"r²SCAN": 3.31, "LDA": 3.27, "PBE0": 3.32, "ωB97M-V": 3.32, "Hartree–Fock": 3.37, "MP2": 3.31, "CCSD(T)": 3.32, "ZBL": 3.51, "Kr–C": 3.63, "Molière": 4.22}, "formulas'_errors_in_%_of_r²SCAN's_area": {"ZBL": 6.0, "Kr–C": 9.8, "Molière": 27.6}, "nuclear_stopping": {"Al on Se": {"energy_in_the_laboratory_eV": 134, "eV_Å²": {"r²SCAN": 169.0, "ZBL": 179.0}}, "Se on Al": {"energy_in_the_laboratory_eV": 393, "eV_Å²": {"r²SCAN": 493.0, "ZBL": 523.0}}}}, {"energy_eV": 300, "area_Å²": {"r²SCAN": 1.89, "LDA": 1.87, "PBE0": 1.89, "ωB97M-V": 1.89, "Hartree–Fock": 1.9, "MP2": 1.89, "CCSD(T)": 1.89, "ZBL": 1.97, "Kr–C": 2.04, "Molière": 2.42}, "formulas'_errors_in_%_of_r²SCAN's_area": {"ZBL": 4.1, "Kr–C": 8.2, "Molière": 28.4}, "nuclear_stopping": {"Al on Se": {"energy_in_the_laboratory_eV": 402, "eV_Å²": {"r²SCAN": 288.0, "ZBL": 300.0}}, "Se on Al": {"energy_in_the_laboratory_eV": 1178, "eV_Å²": {"r²SCAN": 844.0, "ZBL": 879.0}}}}, {"energy_eV": 1000, "area_Å²": {"r²SCAN": 0.951, "LDA": 0.946, "PBE0": 0.951, "ωB97M-V": 0.952, "Hartree–Fock": 0.955, "MP2": 0.951, "CCSD(T)": 0.952, "ZBL": 0.942, "Kr–C": 0.98, "Molière": 1.13}, "formulas'_errors_in_%_of_r²SCAN's_area": {"ZBL": -1.0, "Kr–C": 3.1, "Molière": 19.3}, "nuclear_stopping": {"Al on Se": {"energy_in_the_laboratory_eV": 1342, "eV_Å²": {"r²SCAN": 484.0, "ZBL": 480.0}}, "Se on Al": {"energy_in_the_laboratory_eV": 3927, "eV_Å²": {"r²SCAN": 1420.0, "ZBL": 1400.0}}}}, {"energy_eV": 3000, "area_Å²": {"r²SCAN": 0.436, "LDA": 0.434, "PBE0": 0.436, "ωB97M-V": 0.436, "Hartree–Fock": 0.437, "MP2": 0.436, "CCSD(T)": 0.436, "ZBL": 0.432, "Kr–C": 0.448, "Molière": 0.481}, "formulas'_errors_in_%_of_r²SCAN's_area": {"ZBL": -0.9, "Kr–C": 2.8, "Molière": 10.3}, "nuclear_stopping": {"Al on Se": {"energy_in_the_laboratory_eV": 4025, "eV_Å²": {"r²SCAN": 666.0, "ZBL": 660.0}}, "Se on Al": {"energy_in_the_laboratory_eV": 11781, "eV_Å²": {"r²SCAN": 1950.0, "ZBL": 1930.0}}}}]}, "electronic_states": {"about": "In r²SCAN. The screening is the energy as a share of the bare nuclei's repulsion. The spin is the excess of electrons with one spin over those with the other, or 2S. Where S² is well over S(S + 1), the determinant mixes several spin states, and its spin needn't be the true ground state's. Other methods' spins are given where their lowest configuration's differs. A dipole is positive if the second atom's end is. The next configuration's energy is over the lowest's, and is given only where one that was run lies within 1 eV. It has to differ in its numbers of σ, π, δ or φ electrons, or of doubly filled orbitals.", "values": [{"distance_Å": 0.2, "screening": 0.265, "electrons": "21 σ, 20 π, 6 δ", "spin": 3, "S²": 3.75, "highest_filled_level_eV": -4.66, "dipole_D": -0.32, "starts_tried": 16}, {"distance_Å": 0.25, "screening": 0.207, "electrons": "21 σ, 20 π, 6 δ", "spin": 3, "S²": 3.76, "highest_filled_level_eV": -3.74, "dipole_D": -0.14, "next_configuration_eV": 0.94, "starts_tried": 21}, {"distance_Å": 0.3, "screening": 0.162, "electrons": "21 σ, 21 π, 5 δ", "spin": 3, "S²": 3.75, "highest_filled_level_eV": -2.73, "dipole_D": -0.14, "spin_in_other_methods": {"LDA": 1, "ωB97M-V": 1, "MP2": 1, "CCSD(T)": 1}, "next_configuration_eV": 0.21, "starts_tried": 22}, {"distance_Å": 0.35, "screening": 0.128, "electrons": "21 σ, 22 π, 4 δ", "spin": 3, "S²": 3.75, "highest_filled_level_eV": -2.79, "dipole_D": -1.74, "spin_in_other_methods": {"LDA": 1, "PBE0": 1, "ωB97M-V": 1, "Hartree–Fock": 1, "MP2": 1, "CCSD(T)": 1}, "next_configuration_eV": 0.04, "starts_tried": 22}, {"distance_Å": 0.4, "screening": 0.103, "electrons": "22 σ, 21 π, 4 δ", "spin": 1, "S²": 0.79, "highest_filled_level_eV": -2.66, "dipole_D": 0.35, "next_configuration_eV": 0.38, "starts_tried": 19}, {"distance_Å": 0.45, "screening": 0.0847, "electrons": "22 σ, 21 π, 4 δ", "spin": 1, "S²": 0.76, "highest_filled_level_eV": -2.04, "dipole_D": 0.49, "next_configuration_eV": 0.05, "starts_tried": 10}, {"distance_Å": 0.5, "screening": 0.0707, "electrons": "22 σ, 20 π, 5 δ", "spin": 1, "S²": 0.75, "highest_filled_level_eV": -1.42, "dipole_D": 2.53, "next_configuration_eV": 0.18, "starts_tried": 8}, {"distance_Å": 0.6, "screening": 0.049, "electrons": "22 σ, 21 π, 4 δ", "spin": 1, "S²": 0.76, "highest_filled_level_eV": -0.99, "dipole_D": 2.28, "next_configuration_eV": 0.15, "starts_tried": 8}, {"distance_Å": 0.7, "screening": 0.033, "electrons": "23 σ, 20 π, 4 δ", "spin": 1, "S²": 0.76, "highest_filled_level_eV": -2.28, "dipole_D": 1.39, "next_configuration_eV": 0.97, "starts_tried": 8}, {"distance_Å": 0.8, "screening": 0.0227, "electrons": "23 σ, 20 π, 4 δ", "spin": 1, "S²": 0.76, "highest_filled_level_eV": -2.77, "dipole_D": 1.25, "starts_tried": 8}, {"distance_Å": 0.9, "screening": 0.0161, "electrons": "23 σ, 20 π, 4 δ", "spin": 1, "S²": 0.76, "highest_filled_level_eV": -3.06, "dipole_D": 0.99, "starts_tried": 6}, {"distance_Å": 1.0, "screening": 0.0117, "electrons": "23 σ, 20 π, 4 δ", "spin": 1, "S²": 0.76, "highest_filled_level_eV": -3.33, "dipole_D": 0.71, "starts_tried": 6}, {"distance_Å": 1.1, "screening": 0.00862, "electrons": "23 σ, 20 π, 4 δ", "spin": 1, "S²": 0.76, "highest_filled_level_eV": -3.67, "dipole_D": 0.34, "starts_tried": 6}, {"distance_Å": 1.2, "screening": 0.00624, "electrons": "23 σ, 20 π, 4 δ", "spin": 1, "S²": 0.76, "highest_filled_level_eV": -4.1, "dipole_D": -0.13, "starts_tried": 6}, {"distance_Å": 1.3, "screening": 0.00433, "electrons": "23 σ, 20 π, 4 δ", "spin": 1, "S²": 0.76, "highest_filled_level_eV": -4.56, "dipole_D": -0.66, "starts_tried": 6}, {"distance_Å": 1.4, "screening": 0.00279, "electrons": "23 σ, 20 π, 4 δ", "spin": 1, "S²": 0.75, "highest_filled_level_eV": -4.98, "dipole_D": -1.16, "starts_tried": 6}, {"distance_Å": 1.5, "screening": 0.00156, "electrons": "23 σ, 20 π, 4 δ", "spin": 1, "S²": 0.75, "highest_filled_level_eV": -5.34, "dipole_D": -1.59, "starts_tried": 5}, {"distance_Å": 1.6, "screening": 0.00062, "electrons": "23 σ, 20 π, 4 δ", "spin": 1, "S²": 0.76, "highest_filled_level_eV": -5.63, "dipole_D": -1.96, "starts_tried": 6}, {"distance_Å": 1.8, "screening": -0.000592, "electrons": "23 σ, 20 π, 4 δ", "spin": 1, "S²": 0.76, "highest_filled_level_eV": -6.06, "dipole_D": -2.57, "starts_tried": 6}, {"distance_Å": 2.0, "screening": -0.00117, "electrons": "23 σ, 20 π, 4 δ", "spin": 1, "S²": 0.76, "highest_filled_level_eV": -6.36, "dipole_D": -3.12, "starts_tried": 6}]}, "convergence_with_the_basis": [{"distance_Å": 0.3, "r²SCAN_eV": {"double_zeta": 3485.8, "triple_zeta": 3446.3, "quadruple_zeta": 3443.2}, "triple_over_quadruple_in_%": 0.1}, {"distance_Å": 0.7, "r²SCAN_eV": {"double_zeta": 301.4, "triple_zeta": 300.0, "quadruple_zeta": 299.8}, "triple_over_quadruple_in_%": 0.1}, {"distance_Å": 1.2, "r²SCAN_eV": {"double_zeta": 33.24, "triple_zeta": 33.09, "quadruple_zeta": 33.03}, "triple_over_quadruple_in_%": 0.2}, {"distance_Å": 1.6, "r²SCAN_eV": {"double_zeta": 2.486, "triple_zeta": 2.467, "quadruple_zeta": 2.46}, "triple_over_quadruple_in_%": 0.3}], "against_VASP": {"about": "How close VASP's PAW files can come. These are other runs than those above: r²SCAN without spin and with Fermi smearing of 0.3 eV, for the pair and its atoms, so that both codes treat spin and occupations alike. The values are free energies. VASP had its PBE-made files, a cubic box of 11 Å and the stated cutoff. Its error is against PySCF with all electrons, and includes those of its frozen cores, its overlapping spheres, its cutoff and its box, and that of PySCF's basis. The box's reached 3.5% in tests with Cs, at 3 eV. VASP's error is given as a percentage only where the all-electron repulsion is over 3 eV. A null is a run that didn't converge or finish, as VASP's may not where its spheres overlap far.", "values": [{"distance_Å": 0.8, "all_electrons_eV": 180.3, "VASP_eV": {"Al and Se at 400 eV": 121.7, "Al_sv_GW and Se_sv_GW at 900 eV": null}, "error_in_%": {"Al and Se at 400 eV": -32.5}}, {"distance_Å": 0.9, "all_electrons_eV": 113.9, "VASP_eV": {"Al and Se at 400 eV": 90.64, "Al_sv_GW and Se_sv_GW at 900 eV": null}, "error_in_%": {"Al and Se at 400 eV": -20.4}}, {"distance_Å": 1.0, "all_electrons_eV": 74.76, "VASP_eV": {"Al and Se at 400 eV": 66.97, "Al_sv_GW and Se_sv_GW at 900 eV": 57.3}, "error_in_%": {"Al and Se at 400 eV": -10.4, "Al_sv_GW and Se_sv_GW at 900 eV": -23.4}}, {"distance_Å": 1.1, "all_electrons_eV": 49.98, "VASP_eV": {"Al and Se at 400 eV": 48.19, "Al_sv_GW and Se_sv_GW at 900 eV": 46.37}, "error_in_%": {"Al and Se at 400 eV": -3.6, "Al_sv_GW and Se_sv_GW at 900 eV": -7.2}}, {"distance_Å": 1.2, "all_electrons_eV": 33.18, "VASP_eV": {"Al and Se at 400 eV": 33.1, "Al_sv_GW and Se_sv_GW at 900 eV": 33.34}, "error_in_%": {"Al and Se at 400 eV": -0.3, "Al_sv_GW and Se_sv_GW at 900 eV": 0.5}}, {"distance_Å": 1.3, "all_electrons_eV": 21.29, "VASP_eV": {"Al and Se at 400 eV": 21.41, "Al_sv_GW and Se_sv_GW at 900 eV": 21.7}, "error_in_%": {"Al and Se at 400 eV": 0.6, "Al_sv_GW and Se_sv_GW at 900 eV": 1.9}}, {"distance_Å": 1.4, "all_electrons_eV": 12.78, "VASP_eV": {"Al and Se at 400 eV": 12.82, "Al_sv_GW and Se_sv_GW at 900 eV": 12.95}, "error_in_%": {"Al and Se at 400 eV": 0.3, "Al_sv_GW and Se_sv_GW at 900 eV": 1.3}}, {"distance_Å": 1.5, "all_electrons_eV": 6.771, "VASP_eV": {"Al and Se at 400 eV": 6.752, "Al_sv_GW and Se_sv_GW at 900 eV": 6.82}, "error_in_%": {"Al and Se at 400 eV": -0.3, "Al_sv_GW and Se_sv_GW at 900 eV": 0.7}}, {"distance_Å": 1.6, "all_electrons_eV": 2.621, "VASP_eV": {"Al and Se at 400 eV": 2.594, "Al_sv_GW and Se_sv_GW at 900 eV": 2.636}}, {"distance_Å": 1.8, "all_electrons_eV": -1.939, "VASP_eV": {"Al and Se at 400 eV": -1.951, "Al_sv_GW and Se_sv_GW at 900 eV": -1.941}}, {"distance_Å": 2.0, "all_electrons_eV": -3.639, "VASP_eV": {"Al and Se at 400 eV": -3.647, "Al_sv_GW and Se_sv_GW at 900 eV": -3.649}}]}, "notes_on_the_results": {"doubts": ["At 0.6 Å the outermost electron's level is bound by under 1 eV, if at all, so the basis may hold it too tightly."]}, "run_times": ["a free atom's levels in PySCF, in r²SCAN and then Hartree–Fock, to choose its frozen core, 2 runs (1 atoms): 2 to 7 s each on 16 vCPUs (AMD EPYC).", "all-electron runs of a free atom in PySCF: a search of its configurations in r²SCAN, and then LDA, PBE0, ωB97M-V, Hartree–Fock, MP2 and CCSD(T), 2 runs (1 atoms): 10 to 38 s each on 16 vCPUs (AMD EPYC, Intel Xeon).", "all-electron runs of the pair at each distance in PySCF: a search of its configurations in r²SCAN, and then LDA, PBE0, ωB97M-V, Hartree–Fock, MP2 and CCSD(T) (2 atoms): 2,121 s on 32 vCPUs (Intel Xeon).", "a search of the pair's configurations, in all-electron Hartree–Fock in PySCF (2 atoms): 181 s on 16 vCPUs (AMD EPYC).", "all-electron r²SCAN single points without spin in PySCF, of the pair and its atoms (2 atoms): 59 s on 16 vCPUs (AMD EPYC)."]}